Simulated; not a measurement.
{"formula": "CsLiBeH4", "space_group": "P2_1/m", "property": "spin–orbit splittings at the band edges", "method": {"name": "r²SCAN with spin–orbit coupling", "program": "dft", "known_error": "In our tests on 11 semiconductors with no atom heavier than tellurium, r²SCAN's split-off energies were typically 5% under the measured ones (in Carrier and Wei, arXiv:cond-mat/0403409), while its gaps are usually too narrow, and its spin splittings have had only one test against measurement (Sakano et al., arXiv:1205.3005)."}, "notes": ["The bands, and so the gap, were made self-consistent with spin–orbit coupling, with no atom moved.", "The crystal has an inversion, which with time reversal keeps every level twofold, so no band's spins are split.", "Coordinates of k are in the reciprocal axes of the conventional cell.", "The remaining notes are on the crystal's structure and ground state.", "The gap in r²SCAN is typically 20 to 30% too narrow, by our tests."], "values": {"r²SCAN_gap_without_the_coupling_eV": 4.62, "r²SCAN_gap_with_the_coupling_eV": 4.62, "valence_top_at": "zone-boundary point k = (0, 0, 0.5)", "conduction_bottom_at": "zone-boundary point k = (0.5, 0, −0.5)", "valence_spin_splitting_meV": 0, "valence_spin_splitting_coefficient_α_eV_Å": 0, "conduction_spin_splitting_meV": 0, "conduction_spin_splitting_coefficient_α_eV_Å": 0}, "structure": {"cell": {"a": 4.71, "b": 5.005, "c": 9.115, "beta": 92.16}, "sites": [["Cs", "2e", 0.2166, 0.25, 0.3185], ["Li", "2e", 0.6557, 0.25, 0.9827], ["Be", "2e", 0.2215, 0.25, 0.8151], ["H", "2e", 0.2418, 0.25, 0.6564], ["H", "2e", 0.929, 0.25, 0.8507], ["H", "4f", 0.3665, 0.0205, 0.8767]], "relaxed_in": "r²SCAN", "starting_structure": "a calculated one from the Alexandria database"}, "ground_state": {"method": "r²SCAN", "program": "dft", "energy_above_hull_meV_per_atom": 3, "magnetic_order": "none"}, "notes_on_the_results": {"notes": ["Without the coupling, neither edge is a threefold level that lies clear of the other bands, so no split-off energy is given."]}, "run_times": {"this_property": ["r²SCAN+SOC single point with band energies (14 atoms, 48 k-points, with a search for the band edges over many further k-points): 8 s on 16 vCPUs (Intel Xeon)."]}}